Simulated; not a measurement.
{"formula": "Th7Ir3", "space_group": "P6_3mc", "property": "optical response and colour of a metal", "method": {"name": "r²SCAN", "program": "dft", "known_error": "In our tests on 21 metals, its reflectance near 633 nm missed the measured one by 4 percentage points in the median, but by 19 to 28 in copper, TiN and AuAl₂, and in an earlier test by 38 in VN."}, "notes": ["The spectrum is that of independent particles, without local fields or spin–orbit coupling. The free electrons' damping isn't calculated, but taken as 0.1 eV. The transitions between bands are smeared by 0.1 eV, and their lifetimes, which would smooth peaks and dips, are left out.", "A reflectance is a flat surface's at normal incidence, and the colour is that of its mirror reflection in daylight. They and ε are means over polarisations. The film is free-standing and has that mean ε, and the sunlight is AM1.5G. The sphere is far smaller than the wavelength, and a value for a range is a mean over photon energy.", "The lowest plasmon is taken as the first energy at which ε₁ rises through zero with an ε₂ under 2, or under 5 if that zero is sharp. The strongest peak of energy loss can lie far higher. Over 8 eV ε₁ often grazes zero, so the plasmon can be many eV wide, and another zero could have counted. Its energy hasn't been tested against measurement."], "values": {"unscreened_plasma_energy_of_free_electrons_eV": 2.0, "least_unscreened_plasma_energy_over_polarisations_eV": 1.91, "polarisation_of_plasmon_and_onset": "none, as they are those of the mean ε", "lowest_plasmon_eV": 13.38, "interband_onset_eV": null, "reflectance_percent": {"450 nm": 55, "550 nm": 68, "633 nm": 70, "650 nm": 71}, "permittivity_at_633_nm": {"ε1": -15, "ε2": 23}, "interband_ε2": {"0.5 eV": 166, "0.75 eV": 107, "1 eV": 71, "1.25 eV": 46, "1.5 eV": 36, "2 eV": 22, "3 eV": 12, "5 eV": 11}, "plasmonic_quality_−ε1/ε2_at_633_nm": 0.65, "colour_CIELAB": {"L*": 86, "a*": -2, "b*": 11, "C*": 11}, "sunlight_absorbed_by_an_opaque_piece_percent": 30, "daylight_through_a_10_nm_film_percent": 22, "width_of_hyperbolic_range_eV": 0.0, "absorption_of_a_small_sphere_in_water_um2_per_um3": {"400 to 700 nm": 17, "700 to 1350 nm": 3.0}, "mean_interband_ε2_from_800_to_2500_nm": 78}, "structure": {"cell": {"a": 10.056, "c": 6.332}, "sites": [["Th", "2b", "1/3", "2/3", 0], ["Th", "6c", 0.1279, 0.8721, 0.1917], ["Th", "6c", 0.4577, 0.5423, 0.4896], ["Ir", "6c", 0.1872, 0.8128, 0.7468]], "relaxed_in": "r²SCAN", "starting_structure": "a calculated one from the Materials Project"}, "ground_state": {"method": "r²SCAN", "program": "dft", "energy_above_hull_meV_per_atom": 0, "magnetic_order": "none"}, "notes_on_the_results": {"notes": ["The free electrons' plasma energy is 2.00 eV (2.0 across c and 1.9 along c). With the transitions between bands, the lowest plasmon lies at 13.38 eV, where the mean ε₁ rises through zero and ε₂, with the free electrons' part, is 0.80.", "The mean ε₂ of the transitions between bands is already over 1 at 0.3 eV, the lowest energy that is looked at, so no onset is given. A clear window, in which it stays under 1 just above the plasmon, is looked for only where the plasmon lies under 5 eV.", "At 633 nm, depending on the polarisation, it reflects 71% across c and 68% along c, a contrast of 4 points by the unrounded values.", "The absorption of a small sphere of it in water has no strong, clear peak between 0.5 and 5 eV, but rises to 48 μm² per μm³ by 5 eV. The sphere's plasmon needs ε₁ near −3.5 and a small ε₂.", "From 0.3 eV, the lowest energy that is looked at, to 0.62 eV, ε₁ is negative for one polarisation and positive for another. But to count as hyperbolic it has to be larger in size than ε₂ in both, and no such range is 0.05 eV wide. Within that stretch it comes nearest at 0.32 eV, where ε is −25 + 299i across c and 16 + 215i along c."]}, "run_times": {"this_property": ["r²SCAN single point with independent-particle optics (20 atoms, 175 k-points, 486 bands, k·p interpolation between the k-points): 2.8 min on 16 vCPUs (AMD EPYC)."]}}